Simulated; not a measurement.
{"formula": "ZrTe2", "space_group": "P-3m1", "property": "electron–phonon coupling and superconductivity", "method": {"name": "An attempt at harmonic phonons and their coupling to the electrons by linear response in r²SCAN, without spin–orbit coupling, and then at the isotropic Eliashberg equations, with an assumed μ* of 0.13, the conventional value (arXiv:cond-mat/9604124), which we take at the phonons' root mean square energy", "program": "dft"}, "notes": ["The DFT code relaxed the crystal again in r²SCAN, where its volume is 5.3% larger and its cell's proportions change by 3%. Linear response gave its harmonic phonons and their coupling to the electrons, on a mesh that stands for a supercell 12 Å wide. The electrons' smearing of 0.4 eV, with which the phonons were calculated, can hide a weak charge-density wave. For the sums over the Fermi surface, the phonons and their coupling were interpolated onto a much denser mesh.", "The second relaxation and the linear response have no dispersion forces."], "caution": "Some of these results are doubtful; see the notes after them.", "values": {"electron_phonon_coupling_lambda": null, "superconducting_temperature_K": null}, "structure": {"cell": {"a": 3.991, "c": 6.723}, "sites": [["Zr", "1a", 0, 0, 0], ["Te", "2d", "1/3", "2/3", 0.2631]], "relaxed_in": "r²SCAN+rVV10", "starting_structure": "a calculated one from the Materials Project"}, "ground_state": {"method": "r²SCAN+rVV10", "program": "dft", "energy_above_hull_meV_per_atom": 0, "magnetic_order": "none"}, "notes_on_the_results": {"notes": ["No value is given. It is a semimetal or a poor metal, with a plasma energy of 1.2 eV in r²SCAN, whose few carriers depend too much on the functional and the mesh.", "The run's numbers follow all the same. They may be far off.", "Coupling: λ = 0.27, with 0.15 states per eV per atom at r²SCAN's Fermi level. The density of states is averaged over much less than 0.1 eV, and a mean over that range differs from it. The phonons that couple have a logarithmic mean of 10.2 meV and a root mean square of 11.5 meV, so λ⟨ω²⟩ = 36 meV². That product goes inversely as the mass of the atoms that move, so it weighs light atoms most, and compares the strength of scattering only between crystals of like masses. The highest phonon is 27.2 meV.", "Phonons under 10.5 meV give half of λ. By wavevector, the 4% of the zone that couples most strongly gives half. The three lowest of the 9 branches give 76%. By the atoms that move, Zr gives 0.15 and Te gives 0.13.", "Transition: the isotropic Eliashberg equations give none down to 0.1 K with an assumed repulsion of μ* = 0.13, or even 0.10.", "The coupling makes the electrons 1 + λ = 1.27 times as heavy, and with that their heat capacity over the temperature is γ = 1.37 mJ/(mol K²) per formula unit. The bands alone give a plasma energy of E = 1.2 eV and a Fermi speed of v = 0.35 × 10⁶ m/s, in the mean over directions. With no isotropic transition, no gap, penetration depth or coherence length is given.", "With an eighth of the points on the mesh for the Fermi surface, λ comes out 9% lower. That is usually mostly the coarser mesh's own error, and no error bar. The density of states on the mesh for the Fermi surface is 10% below the converged one, so λ is probably about as much too low. The figure that is given for the states at the Fermi level is the converged one, and not the mesh's. The phonons' own mesh wasn't refined. At q = (0.5, 0, 0) and q = (0.5, 0, 0.5) in the reciprocal axes of the cell that is given, where a distortion would double the primitive cell, the phonons are merely interpolated, so an instability there could be missed.", "The remaining notes are on the crystal's structure and ground state.", "Spin–orbit coupling takes the ground state's density of states at the Fermi level from 0.20 to 0.26 per eV per atom."], "on_the_method": {"known_error": "In our tests on 39 superconductors it gave 0.3 to 5.5 times the measured transition temperature, and typically 1.3 times, on 20 its λ was typically 1.5 times the value inferred from experiment, and a few metals that hardly superconduct, or don't, got transitions of up to 12 K. Those runs had passed the checks that this one failed."}}, "run_times": {"this_property": ["r²SCAN single point (3 atoms, 144 k-points): 4 s on 4 vCPUs (AMD EPYC).", "r²SCAN relaxation (3 atoms, 450 k-points, 6 steps): 12 s on 4 vCPUs (AMD EPYC).", "r²SCAN relaxation (3 atoms, 2,890 k-points, 2 steps): 10 s on 16 vCPUs (AMD EPYC).", "r²SCAN DFPT electron–phonon coupling with its ground state, Boltzmann resistivity and Eliashberg equations (3 atoms, 486 k-points, 18-point q-mesh, 9,216-point fine k- and q-mesh): 13 min on 16 vCPUs (AMD EPYC).", "Together these used 3.6 vCPU-hours."]}}